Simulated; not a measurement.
{"material": "amorphous SiO₂/largely crystalline HfO₂ with an oxide layer of 75% W and 25% Pb", "family": "dipole layers between amorphous silica and largely crystalline hafnia", "design": {"dopant": "Pb", "codopant": "W", "share": 75}, "added_cations_1e14_per_cm2": {"Pb": 1.81, "W": 5.44}, "method": "Learned potentials made this structure. NEP89 quenched the two films, and PET-MAD relaxed them, and then, with every mass set to 25 u, melted the middle of the stack at 5000 K, held it at 3200 K for 4.5 ps, cooled it to 1400 K in 9 ps and then to 100 K, and relaxed it. r²SCAN at 500 eV (PAW, Γ point, dipole correction) then relaxed it for up to 12 steps, towards 0.12 eV/Å. Atoms tagged 0 stayed where the potentials put them, and those tagged 2 moved as one body. The undoped stacks' and crystalline oxides' values were calculated beforehand in the DFT code, with the same PAW files. A threshold shift is the vacuum step of a blank, which is the same stack with a layer of HfO₂, less this stack's.", "check_against_measurements": "This method missed its check: for six elements, differences between mean shifts were 0.32 V off, where 0.25 was allowed and predicting no change gives 0.44. That supports a large change's direction, and not its size. The other quantities are unchecked. No measured shift was compared for Pb. No measured shift was compared for W.", "limits": "There is no silicon channel, gate metal or fixed charge, and the layer was put at the interface by hand. The potentials have no explicit long-range electrostatics. PET-MAD's energies favour large dipoles more than r²SCAN's do, so it probably exaggerates differences between layers. The slab's free faces can set its gap. The melt's height is fixed by an assumed volume for each oxide, which the added thickness mostly repeats.", "note": "This is one small glass. Its step scatters from glass to glass by 0.6 to 1.2 V, depending on the layer, so only the mean of many is a prediction. A state's shares are as the DFT code divides it among the atoms, and another division would give other shares.", "zero_of_the_shifts": "The blank only adds HfO₂ to HfO₂, which should shift nothing, yet its vacuum step lies 0.26 ± 0.05 V from that of the stack with no layer, for an unknown cause. So the zero of these shifts is unsure by about that much, and those from the blank were mostly more negative than the measured ones.", "threshold_shift_of_all_cells_V": {"mean": -0.523, "standard_error": 0.065, "cells": 128, "mean_from_the_stack_with_no_layer": -0.258}, "r2SCAN": {"vacuum_step_hafnia_less_silica_eV": -2.046, "slab_gap_eV": 2.754, "highest_filled_state_shares": {"O": 0.95, "Si": 0.0, "Hf": 0.04, "Pb": 0.0, "W": 0.0}, "lowest_empty_state_shares": {"O": 0.4, "Si": 0.0, "Hf": 0.02, "Pb": 0.0, "W": 0.58}, "threshold_shift_V": 0.123, "largest_force_left_eV_per_angstrom": 1.286, "dopants": {"Pb": {"effective_coordination_number": 4.58, "oxygen_bond_angstrom": 2.5, "share_of_its_oxygens_on_Si": 0.0, "share_of_its_oxygens_on_Hf": 0.64}, "W": {"effective_coordination_number": 4.48, "oxygen_bond_angstrom": 1.833, "share_of_its_oxygens_on_Si": 0.17, "share_of_its_oxygens_on_Hf": 0.42}}, "Si_O_Si_bridges": 46, "oxygens_on_one_Si": 4, "O_O_bonds": 0}, "structure_from_the_learned_potentials": {"cell_angstrom": [10.5, 10.5, 30.0], "elements": "O O O O O Si O Si O O O O Si O Si O Si O Si O O O O Si O Si Si Si O Si O O O Si O Si Si O Si Si O O Si O O Si O Si O O O O O O O Si Si O O O O Si O O O O O O Si O O Si O O O O Hf O Hf Hf Hf Hf O O O O O O O Hf O O O O O O Hf O Hf Hf O O O O O O Hf O O O O Hf O Hf O O O Hf O Hf O O O O Hf O O O O O Hf Hf Hf O O Hf Hf O O Hf O Hf Hf Hf O O O O Pb O O O W O W W O O O O W O O O O W Pb O O O O W", "tags": "1110100010101001100111111110100100011111110100100011001110100000010000101121112222212122212111212212111121221121212122222211221222121111121121121111111111111111111111111111", "positions_angstrom": [[4.081, 1.733, 10.134], [2.639, 7.494, 9.467], [8.039, 5.844, 11.964], [7.817, 4.798, 7.791], [10.393, 4.268, 11.98], [1.522, 1.25, 6.04], [5.402, 3.393, 7.534], [4.64, 0.647, 6.172], [8.27, 0.368, 14.194], [2.52, 8.545, 5.22], [3.967, 4.493, 9.569], [1.077, 5.396, 6.521], [4.458, 0.422, 9.274], [9.558, 6.74, 7.752], [8.636, 4.002, 6.635], [9.567, 1.012, 9.27], [2.449, 6.706, 10.859], [3.071, 0.876, 5.926], [10.462, 2.067, 8.394], [5.939, 10.362, 12.753], [1.977, 7.903, 11.848], [6.002, 5.554, 10.633], [2.2, 2.984, 11.614], [9.557, 5.576, 11.477], [9.942, 1.037, 12.042], [0.454, 8.465, 11.905], [4.692, 0.279, 13.697], [1.106, 8.886, 5.938], [7.725, 6.954, 9.493], [4.436, 5.568, 5.539], [0.708, 10.421, 5.478], [0.642, 3.01, 9.561], [4.964, 9.688, 5.538], [10.241, 6.297, 6.333], [1.336, 2.779, 5.435], [6.508, 9.701, 11.364], [4.623, 4.892, 10.991], [7.961, 10.255, 10.968], [3.665, 2.315, 11.596], [9.5, 0.216, 10.711], [3.736, 6.081, 11.626], [9.451, 5.136, 9.894], [2.011, 4.146, 6.067], [10.198, 7.031, 11.743], [1.316, 8.785, 7.564], [4.153, 4.334, 8.019], [10.467, 9.392, 10.639], [5.995, 3.208, 6.01], [0.04, 7.7, 5.555], [4.352, 5.691, 7.16], [1.577, 5.38, 10.493], [8.877, 5.171, 14.478], [7.597, 3.036, 5.904], [9.241, 5.176, 5.666], [3.031, 10.144, 9.2], [1.059, 3.863, 10.867], [7.075, 6.69, 10.958], [9.753, 3.099, 7.376], [6.531, 8.084, 11.554], [5.626, 4.54, 5.145], [3.855, 8.33, 7.459], [4.02, 8.399, 5.83], [4.667, 7.1, 5.093], [5.421, 1.825, 5.406], [1.115, 1.322, 7.586], [5.52, 10.058, 10.127], [2.792, 3.655, 7.42], [5.012, 0.698, 7.756], [2.661, 8.774, 8.482], [3.067, 4.83, 5.025], [4.743, 3.522, 11.829], [8.626, 5.834, 8.721], [4.074, 9.339, 14.292], [9.559, 8.248, 20.746], [2.246, 2.006, 24.973], [3.653, 1.487, 18.794], [3.631, 9.298, 20.994], [5.852, 2.802, 20.682], [7.496, 8.404, 24.546], [2.244, 5.817, 23.451], [0.495, 8.405, 24.549], [0.496, 3.153, 24.548], [7.496, 6.93, 23.158], [10.485, 6.915, 18.48], [0.495, 9.655, 22.964], [5.469, 7.96, 16.613], [0.496, 1.682, 23.159], [5.746, 7.259, 24.972], [0.496, 4.405, 22.966], [6.9, 6.238, 17.718], [9.243, 9.698, 24.92], [2.754, 5.08, 16.721], [5.093, 5.71, 18.37], [9.151, 5.858, 21.434], [9.244, 2.006, 24.972], [9.715, 0.871, 21.299], [3.996, 8.403, 24.55], [7.494, 1.681, 23.158], [0.404, 2.811, 21.055], [5.745, 5.817, 23.45], [4.362, 3.172, 16.871], [2.343, 5.895, 21.403], [5.095, 0.323, 21.021], [8.704, 2.988, 20.196], [2.245, 7.257, 24.975], [2.293, 6.275, 18.965], [5.744, 0.568, 23.448], [9.245, 7.257, 24.974], [5.956, 5.804, 21.288], [4.535, 7.836, 20.175], [3.993, 4.403, 22.967], [0.336, 9.827, 20.615], [7.495, 9.654, 22.963], [4.078, 5.886, 20.065], [3.993, 9.653, 22.965], [5.956, 0.953, 17.678], [2.243, 9.698, 24.923], [2.244, 0.568, 23.449], [0.496, 6.932, 23.16], [9.245, 0.569, 23.447], [5.745, 2.008, 24.973], [5.744, 4.449, 24.925], [7.784, 5.436, 19.466], [2.485, 7.783, 16.832], [7.495, 3.153, 24.549], [3.995, 1.681, 23.16], [0.319, 10.158, 18.693], [3.995, 6.93, 23.162], [7.493, 4.404, 22.966], [2.242, 4.448, 24.926], [7.257, 4.135, 20.935], [9.245, 5.818, 23.45], [7.782, 7.217, 20.696], [8.086, 7.299, 16.402], [9.347, 2.177, 17.328], [2.413, 3.369, 18.011], [3.854, 2.152, 20.718], [9.245, 4.447, 24.922], [1.797, 8.385, 20.692], [0.397, 0.911, 17.2], [5.746, 9.699, 24.922], [0.64, 6.545, 20.556], [9.476, 3.858, 18.466], [3.995, 3.153, 24.55], [10.28, 2.157, 14.542], [6.097, 5.262, 15.866], [4.889, 1.102, 15.115], [0.649, 4.56, 17.456], [8.181, 3.102, 15.324], [2.286, 0.379, 21.208], [0.862, 2.394, 19.062], [7.191, 7.846, 19.007], [3.976, 8.236, 15.8], [2.233, 2.859, 21.584], [9.149, 6.809, 15.07], [4.387, 4.776, 15.748], [2.21, 1.76, 16.754], [3.717, 1.161, 12.747], [3.742, 9.983, 16.826], [3.522, 3.886, 19.609], [9.959, 0.496, 13.943], [0.412, 6.803, 15.739], [8.193, 4.63, 17.196], [4.158, 3.939, 14.3], [0.267, 4.596, 20.06], [1.292, 6.381, 17.377], [7.068, 0.776, 19.83], [0.061, 10.285, 15.632], [3.906, 6.589, 15.027], [0.355, 9.383, 13.217], [8.772, 7.916, 13.832], [4.36, 1.173, 16.985]]}, "structure_after_r2SCAN": {"cell_angstrom": [10.5, 10.5, 30.0], "elements": "O O O O O Si O Si O O O O Si O Si O Si O Si O O O O Si O Si Si Si O Si O O O Si O Si Si O Si Si O O Si O O Si O Si O O O O O O O Si Si O O O O Si O O O O O O Si O O Si O O O O Hf O Hf Hf Hf Hf O O O O O O O Hf O O O O O O Hf O Hf Hf O O O O O O Hf O O O O Hf O Hf O O O Hf O Hf O O O O Hf O O O O O Hf Hf Hf O O Hf Hf O O Hf O Hf Hf Hf O O O O Pb O O O W O W W O O O O W O O O O W Pb O O O O W", "tags": "1110100010101001100111111110100100011111110100100011001110100000010000101121112222212122212111212212111121221121212122222211221222121111121121121111111111111111111111111111", "positions_angstrom": [[3.987, 1.81, 10.021], [2.636, 7.509, 9.491], [7.917, 5.867, 11.885], [7.817, 4.798, 7.791], [10.275, 4.21, 11.981], [1.522, 1.25, 6.04], [5.402, 3.393, 7.534], [4.64, 0.647, 6.172], [8.302, 0.716, 14.172], [2.52, 8.545, 5.22], [3.859, 4.542, 9.549], [1.077, 5.396, 6.521], [4.411, 0.464, 9.247], [9.558, 6.74, 7.752], [8.636, 4.002, 6.635], [9.61, 0.946, 9.23], [2.42, 6.721, 10.875], [3.071, 0.876, 5.926], [10.462, 2.067, 8.394], [6.036, 10.515, 12.663], [1.888, 7.885, 11.868], [5.926, 5.609, 10.487], [2.174, 3.058, 11.596], [9.461, 5.557, 11.551], [10.058, 0.925, 11.931], [0.361, 8.381, 11.94], [4.779, 0.462, 13.571], [1.106, 8.886, 5.938], [7.708, 6.983, 9.435], [4.436, 5.568, 5.539], [0.708, 10.421, 5.478], [0.574, 3.033, 9.574], [4.964, 9.688, 5.538], [10.241, 6.297, 6.333], [1.336, 2.779, 5.435], [6.5, 9.741, 11.306], [4.581, 4.93, 10.94], [7.97, 10.214, 10.878], [3.635, 2.382, 11.494], [9.511, 0.112, 10.633], [3.703, 6.088, 11.638], [9.453, 5.227, 9.94], [2.011, 4.146, 6.067], [10.123, 6.938, 12.097], [1.316, 8.785, 7.564], [4.153, 4.334, 8.019], [10.397, 9.226, 10.628], [5.995, 3.208, 6.01], [0.04, 7.7, 5.555], [4.352, 5.691, 7.16], [1.477, 5.432, 10.566], [9.088, 5.634, 14.225], [7.597, 3.036, 5.904], [9.241, 5.176, 5.666], [3.006, 10.148, 9.199], [0.984, 3.89, 10.881], [6.99, 6.739, 10.862], [9.753, 3.099, 7.376], [6.411, 8.121, 11.442], [5.626, 4.54, 5.145], [3.855, 8.33, 7.459], [4.02, 8.399, 5.83], [4.667, 7.1, 5.093], [5.421, 1.825, 5.406], [1.115, 1.322, 7.586], [5.493, 10.155, 10.111], [2.792, 3.655, 7.42], [5.012, 0.698, 7.756], [2.661, 8.774, 8.482], [3.067, 4.83, 5.025], [4.758, 3.54, 11.728], [8.626, 5.834, 8.721], [4.153, 9.551, 14.158], [9.762, 8.354, 20.415], [2.341, 2.137, 24.624], [3.817, 1.683, 18.569], [3.803, 9.549, 20.603], [6.054, 3.032, 20.376], [7.591, 8.535, 24.197], [2.339, 5.948, 23.102], [0.59, 8.536, 24.2], [0.591, 3.284, 24.199], [7.591, 7.062, 22.809], [10.704, 7.23, 18.091], [0.59, 9.786, 22.615], [5.788, 8.288, 16.4], [0.591, 1.813, 22.81], [5.842, 7.39, 24.623], [0.591, 4.536, 22.617], [7.087, 6.606, 17.364], [9.338, 9.829, 24.57], [2.88, 5.333, 16.361], [5.239, 6.029, 17.952], [9.132, 5.937, 21.101], [9.34, 2.137, 24.623], [9.781, 1.023, 20.949], [4.091, 8.535, 24.2], [7.59, 1.812, 22.809], [0.508, 3.029, 20.717], [5.84, 5.948, 23.101], [4.551, 3.466, 16.681], [2.49, 6.079, 21.065], [5.273, 0.547, 20.781], [8.803, 3.193, 19.782], [2.34, 7.388, 24.626], [2.397, 6.348, 18.623], [5.839, 0.699, 23.099], [9.34, 7.388, 24.625], [6.022, 5.941, 20.948], [4.747, 8.047, 19.928], [4.088, 4.534, 22.618], [0.494, 9.99, 20.306], [7.59, 9.786, 22.613], [4.197, 6.123, 19.659], [4.088, 9.785, 22.616], [6.169, 1.312, 17.4], [2.338, 9.83, 24.574], [2.34, 0.7, 23.1], [0.591, 7.063, 22.81], [9.34, 0.7, 23.098], [5.84, 2.139, 24.624], [5.84, 4.58, 24.576], [7.875, 5.778, 19.106], [2.745, 8.02, 16.708], [7.59, 3.284, 24.2], [4.09, 1.812, 22.81], [0.491, 10.438, 18.426], [4.09, 7.061, 22.813], [7.588, 4.535, 22.616], [2.337, 4.579, 24.576], [7.42, 4.434, 20.575], [9.341, 5.949, 23.1], [7.929, 7.476, 20.361], [8.543, 7.516, 16.154], [9.5, 2.426, 16.954], [2.536, 3.721, 17.722], [4.06, 2.418, 20.466], [9.34, 4.578, 24.573], [1.984, 8.575, 20.261], [0.584, 1.202, 16.947], [5.841, 9.83, 24.573], [0.862, 6.744, 20.124], [9.632, 4.083, 18.091], [4.09, 3.284, 24.201], [10.524, 2.25, 14.298], [6.344, 5.566, 15.539], [4.993, 1.356, 14.919], [0.743, 4.839, 17.055], [8.329, 3.529, 15.001], [2.366, 0.54, 20.932], [0.972, 2.669, 18.695], [7.369, 8.194, 18.686], [4.224, 8.506, 15.685], [2.33, 3.045, 21.207], [9.279, 7.348, 14.575], [4.624, 5.069, 15.543], [2.386, 2.084, 16.499], [3.721, 1.217, 12.614], [3.951, 10.242, 16.675], [3.738, 4.101, 19.318], [9.98, 0.622, 13.857], [0.643, 7.163, 15.346], [8.284, 4.852, 16.896], [4.386, 4.235, 14.103], [0.368, 4.814, 19.727], [1.417, 6.654, 16.913], [7.365, 1.061, 19.569], [0.147, 10.41, 15.506], [4.163, 6.881, 14.866], [0.042, 9.167, 13.32], [8.186, 8.207, 13.573], [4.54, 1.467, 16.802]]}, "run_times": ["melt and quench of 2 cells with the learned potential PET-MAD, 64 runs (172 atoms): 2,232 to 5,396 s each on 4 vCPUs (AMD EPYC, Intel Xeon).", "r²SCAN relaxation, 128 runs (172 atoms): 120 to 1,000 s each on 16 vCPUs (AMD EPYC, Intel Xeon).", "HSE06 single point, 4 runs (172 atoms): 479 to 562 s each on 16 vCPUs (AMD EPYC)."]}